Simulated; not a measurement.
{"formula": "La3Rh2Pt2Ge4", "space_group": "Immm", "property": "Bader charges", "method": {"name": "r²SCAN, with Bader's analysis of the density", "program": "our DFT code", "known_error": "In our tests on over 100 crystals, our DFT code's and VASP's mean charges of an element differed by 0.01 e in the median, and by about 0.3 e at most, in perchlorates, where our DFT code's match a calculation with all the electrons."}, "notes": ["Sites are numbered by element in the order of the structure's list, and are given only where an element's atoms differ by 0.05 e or more.", "A Bader charge is not an oxidation state: in a salt it's usually smaller, and in an alloy it also counts how the atoms share the space.", "Our own script averages the atoms' charges, and gives any maximum of the density on a bond between two like atoms of a non-metal or metalloid to those atoms.", "Electrons between the atoms, as in an electride, count as an atom's unless the density has a maximum there.", "The values leave out spin–orbit coupling."], "values": {"mean_charges_e": {"La": 1.63, "Rh": -0.65, "Pt": -1.33, "Ge": -0.24}, "charges_of_unlike_sites_e": {"Ge1": -0.52, "Ge2": 0.05}, "mean_basin_volumes_Å3": {"La": 21.2, "Rh": 19.3, "Pt": 26.1, "Ge": 18.7}}, "structure": {"cell": {"a": 4.201, "b": 4.328, "c": 25.213}, "sites": [["La", "2a", 0, 0, 0], ["La", "4j", 0.5, 0, 0.3535], ["Rh", "4i", 0, 0, 0.2499], ["Pt", "4j", 0.5, 0, 0.0994], ["Ge", "4i", 0, 0, 0.45], ["Ge", "4j", 0.5, 0, 0.1991]], "relaxed_in": "r²SCAN", "starting_structure": "a calculated one from the Open Quantum Materials Database"}, "ground_state": {"method": "r²SCAN", "program": "our DFT code", "energy_above_hull_meV_per_atom": 0, "magnetic_order": "none"}, "run_times": {"this_property": ["Our DFT code, r²SCAN single point with Bader charges (11 atoms, 400 k-points): 55 s on 4 vCPUs (AMD EPYC)."]}}